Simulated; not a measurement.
{"fragment": "SiIN(C(CH3)(NCH(CH3)2))(CH(CH3)2)", "formula": "SiC8H17N2I", "face": "NiSi(111)", "about": "Part of a network of reactions for the thermal atomic layer deposition of NiSi on itself. The slab was cut from the crystal at rev-vdW-DF2's lattice (a = 5.156, b = 3.364, c = 5.600 Å), and is 8.2 Å thick, with its lowest 57% of atoms held and Ni and Si outermost. In rev-vdW-DF2 it had the lowest surface energy, by only 1 to 3%, of 39 endings of 9 low-index faces that aren't polar, each in its smallest cell, at chemical potentials midway between those of the film's equilibria with its two neighbouring solids. In rev-vdW-DF2's tests of this slab with Cl, CO and an adatom, a finer k-mesh than the energies' moved an energy of adsorption by up to 0.01 eV (0.8%), a wider cell (where the site was the same) by 0.009 eV (0.7%), and more held layers by 0.03 eV (2.3%), where the percentages are of those energies' mean size.", "method": "Plane-wave PAW DFT. rev-vdW-DF2 made the structures and vibrations, from starts that learned potentials proposed, and r²SCAN+rVV10, optB88-vdW and RPBE are single points on those structures. optB88-vdW is close kin to rev-vdW-DF2, so their agreement shows little, and RPBE has no dispersion, so it binds large fragments too weakly. A star marks what is adsorbed. Each fragment is alone in its cell on a clean face, where a film that grows is crowded and rough. Energies are electronic, with no zero-point energy unless they say so. The slab is Ni56Si64, with its lowest 68 atoms held, in a cell of 1.54 nm² by 27.5 Å, with a dipole correction. Its k-mesh is 2×2 shifted for structures and 3×3 shifted for energies, which are extrapolated from a Gaussian smearing of 0.2 eV. Each energy had a search for lower electronic states. rev-vdW-DF2's also tested for a magnet, and the other methods have spin only where it found one. Free molecules and solids were relaxed in rev-vdW-DF2 too, in cells and meshes of their own, and each method has one cutoff for them and the slab. Atoms count as bonded within 1.22 times the sum of their covalent radii plus 0.1 Å, and hollows of different stacking aren't told apart. Wavenumbers are with the slab held still, so by the reduced mass the stretch of a bond to one of its atoms is too low, by up to about half where that atom is much the lighter.", "search": "The learned potential PET-MAD relaxed 112 starts, which were made by docking it at random sites. It then tried 96 changes to the lowest. Another learned potential relaxed 144 more starts. DFT relaxed 4 of the proposed structures.", "known_errors": ["Against 9 binding energies of H, O and small molecules on Ru, Rh and Ir, derived from measurements, the mean absolute error was 0.33 eV (29% of the mean size) in rev-vdW-DF2, 0.49 (43%) in r²SCAN+rVV10, 0.33 (29%) in optB88-vdW and 0.29 (25%) in RPBE. In rev-vdW-DF2, all of them were too strong. RPBE's error is mostly that of NH₃ and two alkanes, which it binds too weakly or not at all. In rev-vdW-DF2, 7 differences between them of over 0.2 eV (0.61 on average) were 25% off, and 100% had the right sign. So rev-vdW-DF2 missed our pass mark (0.2 eV and 25%, with differences under 50% off and 85% right in sign). Trends between faces are barely tested. No measured case had a halogen, a precursor or a large ligand, or was on Mo or a compound.", "A random 75 early fragments were searched again, about three times as hard and from another seed. In rev-vdW-DF2 that found a state over 0.1 eV lower (3% of a mean formation energy) in 6 of them, by at most 0.8 eV. The larger ones among them had had about 50 to 65 starts on PET-MAD, where later ones have 112."], "first_starts_that_became_something_else_on_PET-MAD": {"SiN(C(CH3)(NCH(CH3)2))(CH(CH3)2)* + I*": 19, "[CH3][CH]([CH3])[N]1[C]2([CH3])[N]([CH]([CH3])[CH3])[Si]12[I]*": 13, "iPr-amd* + SiI*": 3, "CH3CH(CH3)NCCH3* + SiINCH(CH3)2*": 2, "others": 7}, "formation_energy_eV": {"reaction": "8 CH4(g) + 2 NH3(g) + SiH4(g) + HI(g) → SiIN(C(CH3)(NCH(CH3)2))(CH(CH3)2)* + 13 H2(g)", "rev-vdW-DF2": 3.43, "r²SCAN+rVV10": 3.99, "optB88-vdW": 3.34, "RPBE": 7.88, "range": "4.54 eV, 97% of their mean size (0.65 eV without RPBE)", "signs": "agree"}, "in_rev-vdW-DF2": {"bonded": "C to 1 Si; N to 1 Si (×2); Si to 1 Ni and 3 Si", "bonds_to_the_slab_Å": {"C5–Si(s)": [2.01], "N6–Si(s)": [1.76], "N17–Si(s)": [2.09], "Si18–Ni(s)": [2.24], "Si18–Si(s)": [2.32, 2.89, 2.89]}, "own_bonds_Å": {"C1–C5": 1.53, "C5–N6": 1.45, "N6–C7": 1.49, "C7–C9": 1.53, "C7–C13": 1.53, "C5–N17": 1.6, "N17–Si18": 1.9, "Si18–I19": 2.55, "N17–C20": 1.54, "C20–C22": 1.53, "C20–C26": 1.53}, "bader_charge_e": -1.53, "bader_charges_e": {"C1": 0.01, "C5": 0.02, "N6": -1.38, "C7": 0.35, "C9": 0.01, "C13": 0.02, "N17": -1.4, "Si18": 0.96, "I19": -0.45, "C20": 0.26, "C22": -0.0, "C26": 0.02}, "work_function_eV": {"clean": 4.92, "with_it": 4.14}, "d_band_centre_of_the_bonded_atoms_when_clean_eV": -1.9, "largest_move_of_a_slab_atom_Å": 0.86, "poses_and_their_eV_above_it_on_the_structures_mesh": [["C to 1 Si; N to 1 Si (×2); Si to 1 Ni and 3 Si", 0.0], ["N to 1 Si; Si to 1 Ni and 3 Si", 0.08], ["N to 1 Si; N to 1 Ni; Si to 1 Ni and 2 Si; I to 1 Si", 0.23], ["C to 1 Si; N to 1 Si; Si to 1 Ni and 1 Si", 0.27]], "structure_Å": "C1 0.00 0.00 2.59; H2 0.88 0.65 2.47; H3 -0.88 0.63 2.42; H4 -0.04 -0.35 3.63; C5 0.08 -1.11 1.54; N6 1.34 -1.83 1.58; C7 2.11 -1.99 2.84; H8 1.46 -1.64 3.65; C9 3.37 -1.13 2.89; H10 3.15 -0.08 2.63; H11 4.13 -1.50 2.19; H12 3.80 -1.15 3.90; C13 2.45 -3.46 3.11; H14 1.55 -4.10 3.08; H15 3.16 -3.84 2.36; H16 2.92 -3.57 4.10; N17 -1.21 -2.04 1.55; Si18 -2.69 -0.94 1.12; I19 -3.80 -0.01 3.22; C20 -1.34 -3.09 2.67; H21 -0.60 -3.87 2.40; C22 -2.73 -3.71 2.69; H23 -3.47 -3.03 3.14; H24 -3.09 -3.98 1.69; H25 -2.70 -4.64 3.28; C26 -1.05 -2.61 4.10; H27 -1.31 -3.44 4.77; H28 0.00 -2.37 4.28; H29 -1.68 -1.76 4.38; Si(s) -0.24 -0.23 -0.24; Si(s) 2.03 -2.24 0.01; Si(s) -1.08 -3.12 -0.24; Si(s) -4.17 -2.10 -0.25; Ni(s) -2.45 0.64 -0.45; Si(s) -4.76 0.55 -0.24"}, "notes_on_the_results": {"doubts": ["It moves an atom of the slab by 0.86 Å, so it doesn't simply lie on the face as that was cut."]}, "run_times": ["a search for a fragment's poses with the learned potential PET-MAD (149 atoms): 1,493 s on 16 vCPUs (AMD EPYC).", "relaxations with a learned potential, and not DFT (149 atoms): 63 s on one shared H100.", "rev-vdW-DF2 relaxation of a slab, 5 runs (120 to 149 atoms): 55 to 795 s each on 16 vCPUs (AMD EPYC).", "rev-vdW-DF2 single point on a slab, with a search for lower electronic states, 4 runs (120 to 149 atoms): 36 to 1,372 s each on 16 vCPUs (AMD EPYC, Intel Xeon).", "r²SCAN+rVV10 single point on a slab, with a search for lower electronic states, 2 runs (120 to 149 atoms): 214 to 313 s each on 16 vCPUs (AMD EPYC).", "optB88-vdW single point on a slab, with a search for lower electronic states, 2 runs (120 to 149 atoms): 69 to 97 s each on 16 vCPUs (AMD EPYC).", "RPBE single point on a slab, with a search for lower electronic states, 2 runs (120 to 149 atoms): 54 to 119 s each on 16 vCPUs (AMD EPYC).", "rev-vdW-DF2 force constants of an adsorbate by finite differences in the DFT code, 5 runs (149 atoms): 1,099 to 1,362 s each on 16 vCPUs (AMD EPYC, Intel Xeon)."]}